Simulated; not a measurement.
{"formula": "BaCuV2O7", "space_group": "Pnma", "property": "a calculation that gave no result", "of": {"calculation": "magnetocrystalline anisotropy", "settings": {"functional": "r2SCAN", "self-consistent": false}}, "method": {"name": "magnetocrystalline anisotropy, for the crystal as relaxed in r²SCAN+U (U = 3 eV on Cu and 1 eV on V)", "program": "dft"}, "notes": ["The remaining notes are on the crystal's structure and ground state.", "In our tests on ten oxides and oxychlorides of divalent Cu, the gap in r²SCAN with a U missed measured ones by 0.4 eV on average, and was from 1.0 too narrow to 0.4 too wide.", "r²SCAN+U can choose the wrong magnetic order, or give one to a crystal that really has none."], "caution": "The crystal's structure or ground state is in some doubt; see the notes after the results.", "structure": {"cell": {"a": 15.082, "b": 5.509, "c": 7.491}, "sites": [["Ba", "4c", 0.2007, 0.25, 0.117], ["Cu", "4c", 0.1326, 0.25, 0.6142], ["V", "4c", 0.3936, 0.25, 0.8569], ["V", "4c", 0.4097, 0.25, 0.3867], ["O", "4c", 0.0173, 0.25, 0.1389], ["O", "4c", 0.3739, 0.25, 0.6189], ["O", "4c", 0.4958, 0.25, 0.92], ["O", "8d", 0.1419, 0.5002, 0.7985], ["O", "8d", 0.1628, 0.5003, 0.4366]], "relaxed_in": "r²SCAN+U (U = 3 eV on Cu and 1 eV on V)", "starting_structure": "a measured one from the Crystallography Open Database"}, "ground_state": {"method": "r²SCAN+U", "program": "dft", "energy_above_hull_meV_per_atom": 0, "magnetic_order": "ferromagnetic", "kind_of_order_is_decided_in_this_method": false}, "notes_on_the_results": {"notes": ["The anisotropy is not settled, since the spins' response to spin–orbit coupling comes out unstable. An unstable response may be the method's fault, or the calculated collinear order may be no minimum.", "The remaining notes are on the crystal's structure and ground state.", "The magnetic order is undecided, since the lowest states are too close to rank with confidence."]}, "run_times": {"this_calculation": ["r²SCAN single point with force-theorem magnetic anisotropy, stopped by an error, 3 runs (44 atoms, 18 k-points, spin-polarised): 97 s to 5.0 min each on 16 vCPUs (AMD EPYC), summing to 9.5 min."]}}